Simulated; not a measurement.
{"stack_from_the_bottom_up": "Mo(110) | PtAl(001)", "subject": "The electrical resistance and the adhesion of a clean, sharp join of two conductors, as at the floor of a via in a chip's wiring.", "series": ["Sharp joins with Mo(110) (what changes is the other conductor, and with it the match of the lattices)", "Sharp joins with PtAl(001) (what changes is the other conductor, and with it the match of the lattices)"], "method": {"structure": "Plane-wave PAW r²SCAN in our DFT code, at 0 K, with a smooth cutoff centred on 570 eV and no spin–orbit coupling. The slab has 196 atoms and 142 Å², with vacuum beyond it and a dipole correction. Its crystals share one plane lattice, at which each bulk was relaxed along the normal. Each lead's outer planes keep that bulk's spacing, and the upper ones move as one block. The rest was relaxed with 6 k-points in the plane and 0.2 eV of Gaussian smearing, without spin.", "search": "The learned potentials PET-MAD-XS and PET-MAD proposed forms, in 360 relaxations and short anneals. Those varied each crystal's translation and twin, and the number of each lead's atoms at its face (by whole formula units), which come from or go to its bulk. 2 of 2 independent searches ended within 0.01 J/m² of PET-MAD's lowest. r²SCAN relaxed 6 forms, and the lowest that kept both leads' crystals whole is given, whose start PET-MAD had put 0.01 J/m² over its own. The faces, their terminations and orientation, and the repeat were chosen, and not searched. The interfaces were kept sharp, so mixing and reaction weren't tried.", "resistance": "Landauer transmission at zero bias between two semi-infinite perfect crystals, from plane-wave PAW DFT in our DFT code, in r²SCAN, PBEsol, LAK (the meta-GGA of Lebeda, Aschebrock and Kümmel) and PBEsol+SOC (with spin–orbit coupling), all on one structure. The junction's potential comes from a slab of 440 atoms, with about 15 Å or more of each crystal, k-points that span 57 Å or more, Fermi–Dirac occupations at 300 K and no search for lower electronic states. Each crystal's potential comes from a bulk run of its own. The plane waves fade out smoothly around 570 eV in r²SCAN, 330 eV in PBEsol, 570 eV in LAK and 330 eV in PBEsol+SOC. The conductance per area, G, is averaged over the electrons' energies at 300 K, with the atoms at rest, and is summed over 42 inequivalent k-points in r²SCAN, on a fixed mesh of 10×8. With G₁ and G₂ the perfect crystals' ballistic conductances, the specific resistance is 1/G − (1/G₁ + 1/G₂)/2, a formula that takes the arriving electrons' directions to be randomised. 1 fΩ m² is 10⁻¹⁵ Ω m².", "adhesion": "The work of adhesion parts two materials. A bare lead is left with a perfect, pure face, for which any atoms come from or go to its bulk. Each half keeps the stack's plane lattice, and was shaken and relaxed by r²SCAN, with no search for reconstructions. The energies are single points with 12 k-points and 0.15 eV of smearing, extrapolated to none, each with a search for lower electronic states, which tries other magnetic orders in r²SCAN only. PBEsol and RPBE use r²SCAN's structures, scaled evenly to their own mean volume of the two leads."}, "checks_and_errors": {"resistance": "This method missed its lab check. On sharp joins of 27 pairs of elemental metals, the main method differed from the resistances measured in cold, mostly sputtered multilayers by a factor of 1.8 on average, with 16 too high, and several off by over threefold. A magnet counted by a quarter of the sum of its two spins' resistances. Without the 4 pairs that mix most in those samples the mean factor was 1.6. Where two pairs' measurements differ by over 75%, it ordered them rightly 83% of the time. Through a layer of h-BN it was many orders of magnitude under the one measurement, whose transferred sheet may not have been in clean contact. We found no usable measurement for a conducting liner, a residue or a compound's join. As a second code, SIESTA with TBtrans repeated 88 of our smaller junctions in PBEsol, on the same structures and by the same formula. Of those, 53 had a liner or residue, and 81 were drawn at random. It gave no result on 2 more. It hadn't finished 2 more. Our DFT code's whole resistance differed from SIESTA's by a median 1.9%, and by at most 17%.", "adhesion": "Works of adhesion missed our lab check, on 12 similar pairs, nearly all with Cu. Clean cells at 0 K differed from the measurements, most of which were made hot, by 99% of their size on average (10 too high).", "our_tests_of_these_stacks": "In 12 stacks, longer leads with refined k-points moved the resistance by under 4%, but by 9% through graphene. In eight, denser k-points moved the work by under 1%. Relaxing 4 Å more of each lead moved the work by up to 3%, and the resistance by up to 4% in six joins and by 5, 9 and 21% through three crystalline films. In 12 joins drawn at random, a search of twice the effort from another seed found a form over 0.01 J/m² lower once, by 0.02 J/m². Another orientation can change both values far more. ", "limits": "A real join is often rough, mixed or contaminated. A small repeat has no widely spaced misfit dislocations, and fixes the crystals' orientation and strain."}, "layers_in_r²SCAN": {"lower Mo": {"crystal": "bcc", "surface_cells": 20, "principal_strains_in_the_plane_percent": [1.0, -0.1], "strain_along_the_normal_percent": -0.3}, "upper PtAl": {"crystal": "B20", "surface_cells": 6, "principal_strains_in_the_plane_percent": [0.1, -1.0], "strain_along_the_normal_percent": 0.4, "least_angle_between_its_closest_rows_and_those_of_the_crystal_below_deg": 6}, "atoms_added_to_the_lower_and_the_upper_lead's_perfect_face": [0, 0]}, "resistance": {"by_method": {"r²SCAN": {"specific_resistance_fOhm_m2": 6.64, "conductance_per_fOhm_m2": 0.1048, "perfect_crystal's_ballistic_conductance_per_fOhm_m2": {"lower Mo": 1.14, "upper PtAl": 0.203}, "percent_of_channels_reflected": {"lower Mo": 90.8, "upper PtAl": 48.4}, "percent_that_must_reflect_for_want_of_a_channel_at_the_same_wavevector_of_this_cell": {"lower Mo": 82.0, "upper PtAl": 0.0}, "change_in_the_resistance_on_every_other_k_point_percent": 2.9}, "PBEsol": {"specific_resistance_fOhm_m2": 6.4, "conductance_per_fOhm_m2": 0.1084, "perfect_crystal's_ballistic_conductance_per_fOhm_m2": {"lower Mo": 1.18, "upper PtAl": 0.208}, "percent_of_channels_reflected": {"lower Mo": 90.9, "upper PtAl": 47.9}, "percent_that_must_reflect_for_want_of_a_channel_at_the_same_wavevector_of_this_cell": {"lower Mo": 82.0, "upper PtAl": 0.0}, "change_in_the_resistance_on_every_other_k_point_percent": 0.4}, "LAK": {"specific_resistance_fOhm_m2": 7.14, "conductance_per_fOhm_m2": 0.09807, "perfect_crystal's_ballistic_conductance_per_fOhm_m2": {"lower Mo": 1.09, "upper PtAl": 0.193}, "percent_of_channels_reflected": {"lower Mo": 91.0, "upper PtAl": 49.1}, "percent_that_must_reflect_for_want_of_a_channel_at_the_same_wavevector_of_this_cell": {"lower Mo": 82.0, "upper PtAl": 0.0}, "change_in_the_resistance_on_every_other_k_point_percent": 1.3}, "PBEsol+SOC": {"specific_resistance_fOhm_m2": 7.25, "conductance_per_fOhm_m2": 0.09627, "perfect_crystal's_ballistic_conductance_per_fOhm_m2": {"lower Mo": 1.17, "upper PtAl": 0.184}, "percent_of_channels_reflected": {"lower Mo": 91.7, "upper PtAl": 47.8}, "percent_that_must_reflect_for_want_of_a_channel_at_the_same_wavevector_of_this_cell": {"lower Mo": 84.0, "upper PtAl": 0.0}, "change_in_the_resistance_on_every_other_k_point_percent": 3.6}}, "range_across_methods_as_percent_of_their_mean": 12.4, "what_it_adds_to_a_via_of_10_by_10_nm_in_r²SCAN_ohm": 66.4, "specific_resistance_if_the_join_scattered_every_electron_at_random_from_r²SCAN's_leads_fOhm_m2": 2.9}, "adhesion": {"lower Mo | upper PtAl": {"work_of_adhesion_J_m2": {"r²SCAN": 3.0, "PBEsol": 3.23, "RPBE": 2.47}, "work_functions_of_the_parted_faces_in_r²SCAN_eV": {"lower half": 4.5, "upper half": 4.54}}}, "other_low_forms": [{"r²SCAN_energy_over_the_given_form_J_m2": 0.037, "atoms_added_to_the_lower_and_the_upper_lead's_perfect_face": [0, -2], "r²SCAN_specific_resistance_fOhm_m2": 6.5}], "with_copper_for_comparison": {"Cu(111) | Mo(110)": {"specific_resistance_fOhm_m2": {"r²SCAN": 1.46, "PBEsol": 1.39, "LAK": 1.53}, "work_of_adhesion_J_m2": {"r²SCAN": 3.58, "PBEsol": 3.82, "RPBE": 2.85}}, "Cu(111) | PtAl(001)": {"specific_resistance_fOhm_m2": {"r²SCAN": 6.68, "PBEsol": 6.32, "LAK": 7.16, "PBEsol+SOC": 7.03}, "work_of_adhesion_J_m2": {"r²SCAN": 2.32, "PBEsol": 2.5, "RPBE": 1.7}}}, "bonds_and_charges_in_r²SCAN": {"lower Mo | upper PtAl": {"spacing_of_the_two_first_layers_A": 2.22, "their_ranges_of_heights_A": [0.37, 0.17], "pairs_of_the_two_materials": {"Mo-Al": {"shortest_A": 2.55, "within_3.19_A": {"per_nm2": 17.7, "mean_A": 2.9}}, "Mo-Pt": {"shortest_A": 2.58, "within_3.37_A": {"per_nm2": 21.2, "mean_A": 2.96}}}, "atoms_at_the_interface": {"lower Mo": {"Mo": {"atoms": 20, "mean_bader_charge_e": 0.05}}, "upper PtAl": {"Pt": {"atoms": 6, "mean_bader_charge_e": -2.34}, "Al": {"atoms": 6, "mean_bader_charge_e": 1.99}}}}, "the leads' deeper relaxed planes": {"lower Mo": {"Mo": {"atoms": 40, "mean_bader_charge_e": 0.02}}, "upper PtAl": {"Pt": {"atoms": 18, "mean_bader_charge_e": -2.19}, "Al": {"atoms": 18, "mean_bader_charge_e": 2.21}}}, "net_bader_charge_e_per_nm2": {"lower Mo": 1.2, "upper PtAl": -1.2}}, "notes": ["In LAK and PBEsol+SOC: a crystal has few channels. ", "The first transmission failed in PBEsol+SOC, and was run again with other settings. In r²SCAN, PBEsol and LAK the slab has about 15 Å of each crystal, k-points that span 57 Å and Fermi–Dirac occupations at 300 K. In PBEsol+SOC the slab has about 15 Å of each crystal, k-points that span 38 Å and Fermi–Dirac occupations at 300 K."], "structure": {"about": "The relaxed slab. Its first 40 atoms and its next 36 are perfect crystal, which the lower and the upper lead continue.", "cell_A": [[10.9129, 0.0, 0.0], [-4.4561, 12.9782, 0.0], [0.0, 0.0, 33.0]], "atoms_A": [["Mo", 3.674, 5.191, 8.721], ["Mo", 2.783, 7.787, 8.721], ["Mo", 1.892, 10.383, 8.721], ["Mo", 5.456, 0.0, 8.721], ["Mo", 4.565, 2.596, 8.721], ["Mo", 6.402, 5.191, 8.721], ["Mo", 5.511, 7.787, 8.721], ["Mo", 4.62, 10.383, 8.721], ["Mo", 8.185, 0.0, 8.721], ["Mo", 7.293, 2.596, 8.721], ["Mo", -1.782, 5.191, 8.721], ["Mo", -2.674, 7.787, 8.721], ["Mo", -3.565, 10.383, 8.721], ["Mo", 0.0, 0.0, 8.721], ["Mo", -0.891, 2.596, 8.721], ["Mo", 0.946, 5.191, 8.721], ["Mo", 0.055, 7.787, 8.721], ["Mo", -0.837, 10.383, 8.721], ["Mo", 2.728, 0.0, 8.721], ["Mo", 1.837, 2.596, 8.721], ["Mo", 4.592, 6.489, 6.5], ["Mo", 3.701, 9.085, 6.5], ["Mo", 2.81, 11.68, 6.5], ["Mo", 6.375, 1.298, 6.5], ["Mo", 5.484, 3.893, 6.5], ["Mo", 7.321, 6.489, 6.5], ["Mo", 6.429, 9.085, 6.5], ["Mo", 5.538, 11.68, 6.5], ["Mo", 9.103, 1.298, 6.5], ["Mo", 8.212, 3.893, 6.5], ["Mo", -0.864, 6.489, 6.5], ["Mo", -1.755, 9.085, 6.5], ["Mo", -2.646, 11.68, 6.5], ["Mo", 0.918, 1.298, 6.5], ["Mo", 0.027, 3.893, 6.5], ["Mo", 1.864, 6.489, 6.5], ["Mo", 0.973, 9.085, 6.5], ["Mo", 0.082, 11.68, 6.5], ["Mo", 3.647, 1.298, 6.5], ["Mo", 2.755, 3.893, 6.5], ["Al", 4.524, 2.457, 23.293], ["Al", 8.904, 0.294, 23.293], ["Al", -2.085, 11.11, 23.293], ["Al", 2.296, 8.947, 23.293], ["Al", 6.676, 6.784, 23.293], ["Al", 0.143, 4.621, 23.293], ["Pt", 6.301, 0.561, 23.296], ["Pt", 6.226, 11.376, 23.296], ["Pt", -0.307, 9.213, 23.296], ["Pt", 4.073, 7.05, 23.296], ["Pt", 8.454, 4.887, 23.296], ["Pt", 1.921, 2.724, 23.296], ["Pt", 8.209, 2.314, 24.81], ["Pt", 1.676, 0.151, 24.81], ["Pt", 1.601, 10.966, 24.81], ["Pt", 5.981, 8.803, 24.81], ["Pt", -0.552, 6.64, 24.81], ["Pt", 3.829, 4.477, 24.81], ["Al", 6.419, 4.217, 24.811], ["Al", -0.114, 2.054, 24.811], ["Al", -0.189, 12.869, 24.811], ["Al", 4.191, 10.706, 24.811], ["Al", -2.342, 8.543, 24.811], ["Al", 2.039, 6.38, 24.811], ["Al", 7.128, 0.159, 25.743], ["Al", 7.053, 10.974, 25.743], ["Al", 0.52, 8.811, 25.743], ["Al", 4.9, 6.648, 25.743], ["Al", 9.281, 4.485, 25.743], ["Al", 2.748, 2.322, 25.743], ["Pt", 5.351, 2.055, 25.746], ["Pt", 5.275, 12.87, 25.746], ["Pt", -1.258, 10.707, 25.746], ["Pt", 3.123, 8.544, 25.746], ["Pt", 7.503, 6.381, 25.746], ["Pt", 0.97, 4.218, 25.746], ["Mo", 0.957, 1.403, 15.309], ["Mo", 0.115, 3.945, 15.411], ["Mo", -0.771, 6.447, 15.236], ["Mo", -1.693, 9.107, 15.428], ["Mo", -2.768, 11.651, 15.49], ["Mo", 3.631, 1.346, 15.235], ["Mo", 2.79, 3.826, 15.23], ["Mo", 1.996, 6.444, 15.248], ["Mo", 0.915, 9.102, 15.522], ["Mo", -0.01, 11.735, 15.204], ["Mo", 6.33, 1.276, 15.375], ["Mo", 5.51, 3.785, 15.255], ["Mo", 4.621, 6.505, 15.471], ["Mo", 3.646, 9.053, 15.415], ["Mo", 2.678, 11.741, 15.269], ["Mo", 9.017, 1.215, 15.334], ["Mo", 8.302, 3.96, 15.382], ["Mo", 7.382, 6.475, 15.575], ["Mo", 6.386, 9.07, 15.221], ["Mo", 5.462, 11.711, 15.553], ["Mo", 1.827, 2.605, 13.119], ["Mo", 0.99, 5.192, 13.117], ["Mo", 0.075, 7.797, 13.191], ["Mo", -0.867, 10.374, 13.198], ["Mo", 2.678, 0.013, 13.127], ["Mo", 4.585, 2.59, 13.092], ["Mo", 3.732, 5.192, 13.116], ["Mo", 2.798, 7.804, 13.187], ["Mo", 1.873, 10.376, 13.176], ["Mo", 5.424, 0.013, 13.106], ["Mo", 7.307, 2.585, 13.145], ["Mo", 6.428, 5.198, 13.21], ["Mo", 5.522, 7.764, 13.215], ["Mo", 4.584, 10.397, 13.206], ["Mo", 8.162, -0.011, 13.171], ["Mo", -0.893, 2.6, 13.199], ["Mo", -1.778, 5.178, 13.2], ["Mo", -2.655, 7.781, 13.2], ["Mo", 7.331, 10.392, 13.213], ["Mo", 6.435, 12.955, 13.205], ["Mo", 2.76, 3.892, 10.917], ["Mo", 1.868, 6.498, 10.939], ["Mo", 0.968, 9.089, 10.954], ["Mo", 0.072, 11.673, 10.939], ["Mo", 3.638, 1.299, 10.923], ["Mo", 5.499, 3.894, 10.924], ["Mo", 4.603, 6.493, 10.954], ["Mo", 3.709, 9.085, 10.96], ["Mo", 2.811, 11.676, 10.949], ["Mo", 6.386, 1.295, 10.927], ["Mo", 8.219, 3.898, 10.96], ["Mo", 7.327, 6.491, 10.968], ["Mo", 6.431, 9.084, 10.966], ["Mo", 5.532, 11.677, 10.966], ["Mo", 9.106, 1.292, 10.946], ["Mo", 0.018, 3.899, 10.945], ["Mo", -0.861, 6.494, 10.945], ["Mo", -1.761, 9.079, 10.961], ["Mo", -2.661, 11.672, 10.954], ["Mo", 0.898, 1.297, 10.94], ["Pt", 5.516, 4.835, 17.612], ["Pt", 9.959, 2.489, 17.47], ["Pt", 3.356, 0.132, 17.512], ["Pt", 3.415, 11.064, 17.643], ["Pt", 7.671, 9.03, 17.593], ["Pt", 0.982, 6.857, 17.595], ["Al", 7.275, 2.711, 17.509], ["Al", 0.688, 0.403, 17.635], ["Al", 0.818, 11.274, 17.595], ["Al", 5.133, 9.205, 17.628], ["Al", -1.563, 7.141, 17.632], ["Al", 2.905, 5.074, 17.52], ["Al", 4.48, 2.495, 17.908], ["Al", 8.857, 0.298, 18.259], ["Al", -2.082, 11.064, 18.407], ["Al", 2.249, 8.94, 18.298], ["Al", 6.649, 6.867, 18.416], ["Al", 0.131, 4.615, 18.366], ["Pt", 6.23, 0.558, 18.32], ["Pt", 6.185, 11.338, 18.516], ["Pt", -0.348, 9.222, 18.43], ["Pt", 4.005, 7.116, 18.418], ["Pt", 8.405, 4.9, 18.248], ["Pt", 1.927, 2.743, 17.751], ["Pt", 8.201, 2.311, 19.893], ["Pt", 1.694, 0.171, 19.959], ["Pt", 1.639, 10.974, 19.986], ["Pt", 5.994, 8.794, 20.052], ["Pt", -0.62, 6.606, 20.001], ["Pt", 3.761, 4.423, 19.863], ["Al", 6.423, 4.208, 19.914], ["Al", -0.046, 2.078, 19.863], ["Al", -0.164, 12.897, 19.921], ["Al", 4.23, 10.708, 20.052], ["Al", -2.328, 8.554, 20.016], ["Al", 1.996, 6.378, 19.94], ["Al", 7.117, 0.186, 20.829], ["Al", 7.073, 10.991, 20.906], ["Al", 0.517, 8.796, 20.85], ["Al", 4.86, 6.611, 20.835], ["Al", 9.243, 4.448, 20.816], ["Al", 2.729, 2.322, 20.787], ["Pt", 5.324, 2.089, 20.812], ["Pt", 5.272, 12.933, 20.841], ["Pt", -1.235, 10.73, 20.874], ["Pt", 3.098, 8.537, 20.852], ["Pt", 7.474, 6.351, 20.857], ["Pt", 0.956, 4.196, 20.831], ["Pt", 5.604, 4.629, 22.378], ["Pt", 9.995, 2.475, 22.375], ["Pt", 3.464, 0.317, 22.379], ["Pt", 3.384, 11.13, 22.407], ["Pt", 7.773, 8.953, 22.416], ["Pt", 1.226, 6.785, 22.392], ["Al", 7.376, 2.711, 22.371], ["Al", 0.851, 0.57, 22.395], ["Al", 0.78, 11.384, 22.405], ["Al", 5.14, 9.204, 22.428], ["Al", -1.387, 7.036, 22.416], ["Al", 3.001, 4.869, 22.37]]}, "run_times": ["r²SCAN relaxation of a bulk crystal, in our DFT code (1 atoms): 5 s on 8 vCPUs (AMD EPYC).", "r²SCAN relaxation of a bulk crystal, in our DFT code (8 atoms): 18 s on 16 vCPUs (Intel Xeon).", "r²SCAN relaxation of the bulk crystals on their common plane lattice, in our DFT code (8 atoms): 79 s on 16 vCPUs (AMD EPYC).", "search for the stack's forms with the learned potentials PET-MAD-XS and PET-MAD, 2 runs (196 atoms): 831 to 895 s each on 16 vCPUs (AMD EPYC).", "r²SCAN relaxation of the stack, in our DFT code, 6 runs (192 to 196 atoms): 642 to 2,340 s each on 32 vCPUs (AMD EPYC, Intel Xeon).", "r²SCAN single point of a strained bulk crystal, in our DFT code, 2 runs (1 to 8 atoms): 36 to 116 s each on 16 vCPUs (AMD EPYC).", "r²SCAN single point, in our DFT code, 3 runs (100 to 196 atoms): 69 to 103 s each on one H100.", "r²SCAN relaxation of one of the parted halves, in our DFT code, 2 runs (96 to 100 atoms): 213 to 259 s each on 16 vCPUs (AMD EPYC, Intel Xeon).", "r²SCAN single point, in our DFT code, in which at least one calculation stopped for want of memory: 696 s on 16 vCPUs (AMD EPYC).", "PBEsol relaxation of a bulk crystal, in our DFT code (1 atoms): 7 s on 8 vCPUs (AMD EPYC).", "PBEsol relaxation of a bulk crystal, in our DFT code (8 atoms): 11 s on 16 vCPUs (AMD EPYC).", "PBEsol single point, in our DFT code, in which at least one calculation stopped for want of memory: 351 s on 16 vCPUs (Intel Xeon).", "PBEsol single point, in our DFT code, 2 runs (100 to 196 atoms): 36 to 49 s each on one H100.", "RPBE relaxation of a bulk crystal, in our DFT code (1 atoms): 7 s on 8 vCPUs (AMD EPYC).", "RPBE relaxation of a bulk crystal, in our DFT code (8 atoms): 18 s on 16 vCPUs (Intel Xeon 6975P-C).", "RPBE single point, in our DFT code, in which at least one calculation stopped for want of memory: 235 s on 16 vCPUs (Intel Xeon).", "RPBE single point, in our DFT code, 2 runs (100 to 196 atoms): 38 to 60 s each on one H100.", "r²SCAN single point, in our DFT code (96 atoms): 1,486 s on 16 vCPUs (AMD EPYC).", "PBEsol single point, in our DFT code (96 atoms): 738 s on 16 vCPUs (Intel Xeon).", "RPBE single point, in our DFT code (96 atoms): 802 s on 16 vCPUs (Intel Xeon).", "r²SCAN transmission in our DFT code, 2 runs (438 to 440 atoms): 959 to 994 s each on one H100.", "PBEsol transmission in our DFT code (440 atoms): 312 s on one H100.", "LAK transmission in our DFT code (440 atoms): 1,042 s on one H100.", "transmission in our DFT code, with no result as it ran out of memory, 3 runs: 38 to 271 s each on one H100.", "PBEsol+SOC transmission in our DFT code, in which at least one calculation stopped for want of memory, 3 runs: 4 to 11 s each on 32 vCPUs (AMD EPYC 9755, Intel Xeon).", "PBEsol+SOC transmission in our DFT code (440 atoms): 2,109 s on one H100."]}